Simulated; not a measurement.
{"fragment": "CH3C(N)NC", "formula": "C3H3N2", "face": "RuAl(110)", "about": "Part of a network of reactions for the thermal atomic layer deposition of RuAl on itself. The slab was cut from the crystal at rev-vdW-DF2's lattice (a = 2.993 Å), and is 6.3 Å thick, with its lowest 50% of atoms held and Al and Ru outermost. In rev-vdW-DF2 its surface energy is 42% above that of the lowest face that was tried, (100), at chemical potentials midway between those of the film's equilibria with its two neighbouring solids. In rev-vdW-DF2's tests of this slab with Cl, CO and an adatom, a finer k-mesh than the energies' moved an energy of adsorption by up to 0.007 eV (0.4%), a wider cell (where the site was the same) by 0.01 eV (0.6%), and more held layers by 0.05 eV (2.7%), where the percentages are of those energies' mean size. The clean slab has no moment in rev-vdW-DF2, but r²SCAN+rVV10 has a magnetic state that is 1 meV an atom lower, which isn't used.", "method": "Plane-wave PAW DFT. rev-vdW-DF2 made the structures and vibrations, from starts that learned potentials proposed, and r²SCAN+rVV10, optB88-vdW and RPBE are single points on those structures. optB88-vdW is close kin to rev-vdW-DF2, so their agreement shows little, and RPBE has no dispersion, so it binds large fragments too weakly. A star marks what is adsorbed. Each fragment is alone in its cell on a clean face, where a film that grows is crowded and rough. Energies are electronic, with no zero-point energy unless they say so. The slab is Al32Ru32, with its lowest 32 atoms held, in a cell of 1.01 nm² by 25 Å, with a dipole correction. Its k-mesh is 2×2 shifted for structures and 3×3 for energies, which are extrapolated from a Gaussian smearing of 0.2 eV. Each energy had a search for lower electronic states. rev-vdW-DF2's also tested for a magnet, and the other methods have spin only where it found one. Free molecules and solids were relaxed in rev-vdW-DF2 too, in cells and meshes of their own, and each method has one cutoff for them and the slab. Atoms count as bonded within 1.22 times the sum of their covalent radii plus 0.1 Å, and hollows of different stacking aren't told apart. Wavenumbers are with the slab held still, so by the reduced mass the stretch of a bond to one of its atoms is too low, by up to about half where that atom is much the lighter.", "search": "The learned potential PET-MAD relaxed 112 starts, which were made by docking it at random sites. It then tried 96 changes to the lowest. Another learned potential relaxed 144 more starts. DFT relaxed 5 of the proposed structures.", "known_errors": ["Against 9 binding energies of H, O and small molecules on Ru, Rh and Ir, derived from measurements, the mean absolute error was 0.33 eV (29% of the mean size) in rev-vdW-DF2, 0.49 (43%) in r²SCAN+rVV10, 0.33 (29%) in optB88-vdW and 0.29 (25%) in RPBE. In rev-vdW-DF2, all of them were too strong. RPBE's error is mostly that of NH₃ and two alkanes, which it binds too weakly or not at all. In rev-vdW-DF2, 7 differences between them of over 0.2 eV (0.61 on average) were 25% off, and 100% had the right sign. So rev-vdW-DF2 missed our pass mark (0.2 eV and 25%, with differences under 50% off and 85% right in sign). Trends between faces are barely tested. No measured case had a halogen, a precursor or a large ligand, or was on Mo or a compound.", "A random 75 early fragments were searched again, about three times as hard and from another seed. In rev-vdW-DF2 that found a state over 0.1 eV lower (3% of a mean formation energy) in 6 of them, by at most 0.8 eV. The larger ones among them had had about 50 to 65 starts on PET-MAD, where later ones have 112."], "first_starts_that_became_something_else_on_PET-MAD": {"CH3CN* + CN*": 1}, "formation_energy_eV": {"reaction": "3 CH4(g) + 2 NH3(g) → CH3C(N)NC* + 7.5 H2(g)", "rev-vdW-DF2": 3.26, "r²SCAN+rVV10": 3.75, "optB88-vdW": 3.22, "RPBE": 4.84, "range": "1.62 eV, 43% of their mean size (0.53 eV without RPBE)", "signs": "agree"}, "in_rev-vdW-DF2": {"bonded": "C to 1 Al and 2 Ru; N to 1 Al and 2 Ru", "bonds_to_the_slab_Å": {"C1–Ru(s)": [2.0, 2.0], "C1–Al(s)": [2.17], "N8–Al(s)": [1.92], "N8–Ru(s)": [2.09, 2.09]}, "own_bonds_Å": {"C1–N2": 1.31, "N2–C3": 1.33, "C3–C4": 1.5, "C4–H5": 1.09, "C4–H6": 1.1, "C4–H7": 1.1, "C3–N8": 1.37}, "bader_charge_e": -1.51, "bader_charges_e": {"C1": -0.04, "N2": -1.2, "C3": 0.98, "C4": 0.04, "H5": 0.03, "H6": 0.03, "H7": 0.03, "N8": -1.38}, "work_function_eV": {"clean": 4.91, "with_it": 4.7}, "d_band_centre_of_the_bonded_atoms_when_clean_eV": -0.83, "largest_move_of_a_slab_atom_Å": 0.23, "wavenumbers_cm-1": "57 94 155 235 246 326 332 459 490 500 572 622 866 972 1004 1196 1254 1351 1379 1419 1431 2946 2998 3058", "poses_and_their_eV_above_it_on_the_structures_mesh": [["C to 1 Al and 2 Ru; N to 1 Al and 2 Ru", 0.0], ["C to 1 Al and 2 Ru; N to 1 Al and 2 Ru", 0.08], ["C to 1 Al and 1 Ru; N to 1 Al and 2 Ru", 0.23], ["C to 1 Al and 2 Ru; N to 2 Al and 1 Ru", 0.38]], "structure_Å": "C1 0.00 0.00 1.33; N2 0.61 -0.44 2.40; C3 1.70 -1.20 2.42; C4 2.31 -1.62 3.72; H5 1.71 -1.25 4.56; H6 3.33 -1.23 3.80; H7 2.37 -2.72 3.77; N8 2.26 -1.60 1.23; Al(s) 1.24 -0.88 -0.23; Ru(s) 0.37 1.54 0.10; Ru(s) -1.33 -0.86 0.10; Ru(s) 2.16 -3.33 0.07; Ru(s) 3.86 -0.92 0.07"}, "run_times": ["a search for a fragment's poses with the learned potential PET-MAD (72 atoms): 467 s on 16 vCPUs (AMD EPYC).", "relaxations with a learned potential, and not DFT (72 atoms): 17 s on one shared H100.", "rev-vdW-DF2 relaxation of a slab, 6 runs (64 to 72 atoms): 22 to 154 s each on 16 vCPUs (AMD EPYC, Intel Xeon).", "rev-vdW-DF2 single point on a slab, with a search for lower electronic states, 3 runs (64 to 72 atoms): 15 to 615 s each on 16 vCPUs (AMD EPYC, Intel Xeon).", "r²SCAN+rVV10 single point on a slab, with a search for lower electronic states, 2 runs (64 to 72 atoms): 186 to 202 s each on 16 vCPUs (Intel Xeon).", "optB88-vdW single point on a slab, with a search for lower electronic states, 2 runs (64 to 72 atoms): 29 to 42 s each on 16 vCPUs (AMD EPYC, Intel Xeon).", "RPBE single point on a slab, with a search for lower electronic states, 2 runs (64 to 72 atoms): 24 to 26 s each on 16 vCPUs (AMD EPYC).", "rev-vdW-DF2 force constants of an adsorbate by finite differences in the DFT code, 2 runs (72 atoms): 261 to 335 s each on 16 vCPUs (AMD EPYC, Intel Xeon)."]}